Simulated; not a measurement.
{"formula": "VP2O7", "space_group": "P2_1", "property": "vacancy", "of": {"defect": "O vacancy", "site": ["O", "2a", 0.2799, 0.8604, 0.0145], "charge": 0}, "method": {"name": "r²SCAN+U (U = 1 eV on V) supercell, relaxed in a fixed cell", "program": "dft", "known_error": ""}, "notes": ["It is in a ferromagnetic supercell of 80 atoms that repeats every 10.2 Å.", "With a U, the energy of elemental O has a shift that is fitted to measured formation enthalpies.", "In the compound the chemical potential of O is at most its element's, and wherever it is lower, the vacancy costs less by as much.", "Only the neutral defect was calculated, though in a crystal with a gap a charged one may cost less.", "An element's sites are numbered in the order in which the structure lists them.", "The remaining notes are on the crystal's structure and ground state.", "r²SCAN+U can choose the wrong magnetic order, or give one to a crystal that really has none.", "A U can give moments to a compound with one d electron that really has none, as it does the metal SrVO₃, and VO₂, whose ions really pair."], "caution": "The crystal's structure or ground state is in some doubt; see the notes after the results.", "structure": {"cell": {"a": 4.803, "b": 7.908, "c": 6.891, "beta": 105.98}, "sites": [["V", "2a", 0.2122, 0, 0.2263], ["P", "2a", 0.2335, 0.2689, 0.602], ["P", "2a", 0.3927, 0.6822, 0.0094], ["O", "2a", 0.0294, 0.8251, 0.3296], ["O", "2a", 0.1358, 0.1669, 0.4111], ["O", "2a", 0.1559, 0.5511, 0.9634], ["O", "2a", 0.2799, 0.8604, 0.0145], ["O", "2a", 0.4111, 0.1391, 0.7687], ["O", "2a", 0.4117, 0.1721, 0.1317], ["O", "2a", 0.4257, 0.4189, 0.5903]], "relaxed_in": "r²SCAN+U (U = 1 eV on V)", "starting_structure": "a measured one from the Crystallography Open Database"}, "values": {"formation_energy_with_its_atom_put_in_its_element_eV": 3.21, "element_as": "O₂'s fitted energy", "change_of_net_moment_muB": 2.0}, "ground_state": {"method": "r²SCAN+U", "program": "dft", "energy_above_hull_meV_per_atom": 0, "magnetic_order": "ferromagnetic", "kind_of_order_is_decided_in_this_method": false}, "notes_on_the_results": {"notes": ["Of the sites that DFT relaxed, the cheapest is O4.", "Relaxing moves the nearest atom, P, by 0.95 Å outwards. The distances that shorten by 0.4 Å or more, to under 3.6 Å, are 1 O–P from 3.02 to 1.65 Å, 1 P–V from 3.16 to 2.75 Å, 1 P–P from 4.10 to 3.07 Å, 1 O–O from 2.95 to 2.49 Å, 1 O–P from 4.12 to 3.29 Å, 2 O–P from 3.88 to 3.39 Å and 1 more, which may include new bonds.", "The crystal's gap in r²SCAN+U is 1.11 eV, and the vacancy leaves 4.0 electrons in it, about 0.5 eV above the valence band.", "Taken as a simple anion's, the vacancy frees two electrons. A U can hold them on single atoms, so relaxations were started with them on chosen atoms, and with none chosen. In the lowest, they go mainly to 1 V at 1.9 Å and 1 V at 4.4 Å from the empty site. The moment within those atoms' spheres is 1.5 μB, against 0.8 in the crystal. Every start ended in that state. Other placements may be lower.", "A learned potential (PET-OMat) gave DFT its first guesses. It also pushed the atoms around this vacancy to look for other minima, and the lowest that it reached in that way led DFT to the form that counts. Such a search can miss a still lower one. Also relaxed: O3 from a pushed guess, 1.22 eV higher (its largest move is P's 0.96 Å, its shortest new contact is O–P at 1.69 Å and its highest filled level lies about 0.8 eV above the valence band); O5, 1.26 eV higher (its largest move is O's 0.64 Å and its shortest new contact is P–P at 2.31 Å); O3 from its first guess, 1.28 eV higher (its largest move is P's 0.27 Å); O4 from its first guess, 1.32 eV higher; O7, 1.37 eV higher; O1 from its first guess, 1.41 eV higher; O6, 1.43 eV higher; O2, 1.46 eV higher; O1 from a pushed guess, 1.46 eV higher.", "The remaining notes are on the crystal's structure and ground state.", "The magnetic order is undecided, since the lowest states are too close to rank with confidence.", "The gap depends on the order: in r²SCAN+U and on the same k-points, another state, with opposed spins and no net moment, has a gap that is 0.26 eV wider."]}, "run_times": {"this_property": ["The learned potential PET-OMat, relaxations of a supercell with a vacancy (79 atoms, 7 defect positions): 6.6 min on 16 vCPUs (AMD EPYC).", "r²SCAN+U relaxation in a fixed cell, 31 runs (9 k-points, spin-polarised): from 92 s (79 atoms, 6 steps) to 5.9 min (79 atoms, 20 steps) on 16 vCPUs (AMD EPYC), summing to 86 min.", "r²SCAN+U single point (20 atoms, 36 k-points, spin-polarised): 24 s on 4 vCPUs (AMD EPYC).", "r²SCAN+U single point, 2 runs (spin-polarised): 12 s (20 atoms, 72 k-points) and 88 s (79 atoms, 18 k-points) on 16 vCPUs (AMD EPYC).", "Together these used 25 vCPU-hours.", "Its runs, timed or not, include those on the perfect crystal, but not any shared ones behind its element's energy."]}}